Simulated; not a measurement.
{"formula": "Zr5C3N2", "space_group": "R-3m", "property": "optical response and colour of a metal", "method": {"name": "r²SCAN", "program": "dft", "known_error": "In our tests on 21 metals, its reflectance near 633 nm missed the measured one by 4 percentage points in the median, but by 19 to 28 in copper, TiN and AuAl₂, and in an earlier test by 38 in VN."}, "notes": ["The spectrum is that of independent particles, without local fields or spin–orbit coupling. The free electrons' damping isn't calculated, but taken as 0.1 eV. The transitions between bands are smeared by 0.1 eV, and their lifetimes, which would smooth peaks and dips, are left out.", "A reflectance is a flat surface's at normal incidence, and the colour is that of its mirror reflection in daylight. They and ε are means over polarisations. The film is free-standing and has that mean ε, and the sunlight is AM1.5G. The sphere is far smaller than the wavelength, and a value for a range is a mean over photon energy. The dip is the lowest clear local minimum from 390 to 750 nm, and its place is only rough.", "The lowest plasmon is taken as the first energy at which ε₁ rises through zero with an ε₂ under 2, or under 5 if that zero is sharp. The strongest peak of energy loss can lie far higher. Over 8 eV ε₁ often grazes zero, so the plasmon can be many eV wide, and another zero could have counted. Its energy hasn't been tested against measurement."], "values": {"unscreened_plasma_energy_of_free_electrons_eV": 5.61, "least_unscreened_plasma_energy_over_polarisations_eV": 4.6, "polarisation_of_plasmon_and_onset": "across c", "lowest_plasmon_eV": 15.44, "interband_onset_eV": null, "reflectance_percent": {"450 nm": 30, "550 nm": 22, "633 nm": 24, "650 nm": 27}, "permittivity_at_633_nm": {"ε1": 1.1, "ε2": 4.4}, "dip_in_reflectance": {"wavelength_nm": 580, "reflectance_percent": 21}, "interband_ε2": {"0.5 eV": 2.9, "0.75 eV": 18, "1 eV": 10, "1.25 eV": 5.1, "1.5 eV": 5.1, "2 eV": 4.0, "3 eV": 6.9, "5 eV": 9.7}, "colour_CIELAB": {"L*": 55, "a*": 5, "b*": -10, "C*": 11}, "sunlight_absorbed_by_an_opaque_piece_percent": 49, "daylight_through_a_10_nm_film_percent": 63, "width_of_hyperbolic_range_eV": 0.0, "absorption_of_a_small_sphere_in_water_um2_per_um3": {"400 to 700 nm": 16, "700 to 1350 nm": 16}, "mean_interband_ε2_from_800_to_2500_nm": 8.9}, "structure": {"cell": {"a": 3.296, "c": 40.453}, "sites": [["Zr", "3a", 0, 0, 0], ["Zr", "6c", 0, 0, 0.1994], ["Zr", "6c", 0, 0, 0.3995], ["C", "3b", 0, 0, 0.5], ["C", "6c", 0, 0, 0.2988], ["N", "6c", 0, 0, 0.1002]], "relaxed_in": "r²SCAN", "starting_structure": "a calculated one, made by putting other elements into a structure from the Materials Project or the Crystallography Open Database and relaxing it with the learned potential PET-OMat"}, "ground_state": {"method": "r²SCAN", "program": "dft", "energy_above_hull_meV_per_atom": 8, "magnetic_order": "none"}, "notes_on_the_results": {"notes": ["The free electrons' plasma energy is 5.61 eV (6.1 across c and 4.6 along c). The plasmon is given for light polarised across c, where the crystal conducts best. That polarisation's ε₁ first rises through zero at 1.86 eV, but with an ε₂ of 4.3 that is too damped to count as a plasmon. With such a loss a zero counts only if its width is under a fifth of its energy, and this one's width is 0.68 eV. The lowest zero that is sharp, or has little loss, is the plasmon at 15.44 eV.", "Up to 8 eV, the mean ε₂ of the transitions between bands has local peaks of 19 at 0.8 eV and 11 at 5.2 eV. For light polarised across c, the ε₂ of the transitions between bands is already over 1 at 0.3 eV, the lowest energy that is looked at, so no onset is given. A clear window, in which it stays under 1 just above the plasmon, is looked for only where the plasmon lies under 5 eV.", "At 633 nm, depending on the polarisation, it reflects 24% across c and 26% along c, a contrast of 2 points.", "Between 0.5 and 5 eV, a small sphere of it in water absorbs with its most prominent peak at 1.69 eV, where its cross-section for each volume is 34 μm² per μm³ and ε is −2.4 + 4.7i. The sphere's plasmon needs ε₁ near −3.5 and a small ε₂.", "From 7.21 eV to 8 eV, the highest that is looked at, ε₁ is negative for one polarisation and positive for another. But to count as hyperbolic it has to be larger in size than ε₂ in both, and no such range is 0.05 eV wide. Within that stretch it comes nearest at 7.44 eV, where ε is −0.51 + 8.1i across c and 0.75 + 8.1i along c."]}, "run_times": {"this_property": ["r²SCAN single point with independent-particle optics (10 atoms, 578 k-points, 66 empty bands): 46 min on 4 vCPUs (AMD EPYC)."]}}